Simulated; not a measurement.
{"material": "amorphous Ta₅₆Ti₄₄ oxide", "family": "optical oxide films and glasses", "design": {"base": "Ta", "second": "Ti", "second_percent": 44, "third": null, "third_percent": 0, "fourth": null, "fourth_percent": 0}, "nominal_atomic_percent": {"O": 69.51, "Ta": 17.07, "Ti": 13.41}, "method": "One cell of this glass, which learned potentials quenched from the melt and DFT then relaxed. One cell's values scatter about the glass's. Springs kept the hot anions from pairing. So fast a quench leaves more disorder than a real glass has, and the composition may really crystallise or unmix. VASP then calculated the cells in r²SCAN+rVV10 at one k-point, without spin. A learned potential proposes how the ions follow a strain or a field, and directions in which it slides are pinned. That can leave one cell's modulus a fifth too high. The moduli are Voigt's averages, an upper bound. Neighbours are counted within 1.32 times the cation's usual distance to its three nearest anions, and their means are over the cations. The mean bond length averages each kind of bond's median. The formation energy is from the elements' crystals and molecules, with no correction. The electrons' responses are plain r²SCAN's. The spectrum is of independent electrons on a finer mesh, with the empty bands raised by HSE06's shift. Tauc's line is fitted where α is 30,000 to 200,000 per cm, and no gap is given where it ends well below the cells' lowest transitions. The index is at 633 nm, from ε∞ in a finite field, with that spectrum's dispersion.", "check_against_measurements": {"summary": "Against measurements on dense films and bulk glasses of oxides and oxynitrides, this method's mean error, and its root-mean-square error in a change, were: density 1% low and 5% (45 cases); Young's modulus 18% low and 21% (29 cases); index 1% high and 3% (34 cases); dielectric constant κ 3% low and 37% (76 cases); Tauc gap 13% low and 23% (31 cases, and 1 with no value). Over amorphous materials of all sorts, they were 1% high and 2% for 50 bond lengths, and 1% high and 13% for 53 coordination numbers. No formation energy or thermal conductivity was compared.", "properties": {"density": {"bar": "met", "least_change_taken_as_resolved": "12%"}, "Young's modulus": {"bar": "missed, with an error in a change of 21% (23% among films), against a bar of 11% and 64% for predicting no change", "least_change_taken_as_resolved": "26%"}, "refractive index": {"bar": "missed, with an error in a change of 4.1% among films, against a bar of 3.5% and 19% for predicting no change", "least_change_taken_as_resolved": "7%"}, "dielectric constant κ": {"bar": "missed, with an error in a change of 37% (45% among films), against a bar of 15% and 90% for predicting no change", "least_change_taken_as_resolved": "57%"}, "Tauc gap": {"bar": "missed, with an error in a change of 23%, against a bar of 9% and 39% for predicting no change", "least_change_taken_as_resolved": "26%"}, "mean bond length": {"bar": "missed, with an error in a change of 2.7% among films, against a bar of 2% and 22% for predicting no change", "least_change_taken_as_resolved": "4%"}, "mean coordination number": {"bar": "missed, with an error in a change of 13% (15% among films), against a bar of 10% and 69% for predicting no change", "least_change_taken_as_resolved": "17%"}}}, "atoms_in_the_cell": {"O": 71, "Ta": 18, "Ti": 13}, "density_g_per_cm3": 6.399, "youngs_modulus_gpa": 112.373, "mean_coordination": 5.71, "mean_bond_length_angstrom": 1.952, "formation_energy_ev_per_atom": -3.108, "bulk_modulus_gpa": 92.243, "shear_modulus_gpa": 43.322, "failures": [], "structure_from_the_learned_potential": {"cubic_cell_side_angstrom": 10.998, "positions_angstrom": {"O": [[7.558, 3.687, 10.322], [10.718, 5.533, 8.893], [8.028, 7.938, 1.365], [6.672, 10.48, 8.099], [3.949, 5.842, 1.54], [0.823, 3.627, 5.694], [9.467, 5.842, 2.842], [5.438, 9.596, 4.976], [9.223, 5.92, 5.721], [0.052, 2.821, 3.066], [2.415, 9.283, 5.71], [7.946, 5.974, 9.083], [4.402, 8.272, 7.591], [6.828, 8.008, 6.712], [1.349, 0.32, 9.646], [7.13, 5.437, 4.252], [10.244, 7.357, 10.776], [1.815, 1.561, 7.465], [8.33, 10.392, 2.663], [0.694, 9.401, 0.485], [9.817, 1.742, 1.006], [10.38, 2.526, 9.077], [1.592, 1.175, 4.731], [1.767, 2.921, 10.539], [9.609, 10.749, 8.532], [10.811, 8.327, 5.104], [4.131, 10.949, 6.892], [4.246, 1.287, 3.6], [3.765, 1.798, 9.038], [7.915, 3.679, 7.54], [1.924, 4.029, 8.106], [5.157, 4.479, 10.705], [3.062, 7.619, 3.18], [1.051, 5.818, 4.264], [1.146, 6.609, 1.875], [1.94, 4.046, 1.862], [0.693, 10.457, 6.894], [10.295, 0.414, 4.187], [8.228, 8.527, 9.481], [4.995, 9.838, 2.208], [7.087, 4.972, 1.621], [4.719, 7.027, 5.115], [2.821, 8.125, 0.349], [6.504, 5.458, 6.848], [5.26, 3.429, 8.122], [5.038, 3.63, 2.722], [3.218, 4.532, 4.343], [10.652, 4.035, 0.174], [3.688, 5.075, 6.785], [10.691, 8.75, 2.606], [9.311, 10.209, 0.195], [2.428, 10.061, 2.682], [2.463, 5.791, 10.145], [1.598, 8.636, 8.587], [7.139, 1.993, 1.561], [1.497, 6.635, 6.639], [9.113, 3.233, 4.857], [1.971, 1.284, 1.491], [3.661, 2.36, 5.982], [10.21, 1.634, 6.519], [6.864, 10.319, 0.258], [8.644, 9.755, 5.707], [4.421, 1.792, 0.82], [6.211, 3.152, 5.165], [3.436, 10.616, 10.94], [5.429, 7.728, 0.042], [8.153, 1.208, 10.186], [6.049, 7.598, 2.802], [8.565, 7.793, 4.144], [5.17, 6.084, 8.905], [9.926, 7.915, 7.48]], "Ta": [[1.724, 8.422, 1.936], [1.035, 8.424, 6.661], [1.125, 4.548, 9.697], [2.475, 5.519, 2.777], [5.456, 9.641, 6.867], [3.735, 0.356, 2.077], [4.249, 6.234, 10.734], [8.01, 10.367, 9.45], [9.456, 6.994, 9.104], [9.568, 9.785, 4.041], [10.979, 0.984, 8.004], [7.792, 4.213, 5.641], [6.635, 4.51, 8.735], [2.349, 0.306, 6.119], [1.976, 9.6, 10.156], [9.257, 2.818, 10.532], [6.017, 3.498, 1.2], [4.939, 6.48, 6.91]], "Ti": [[7.646, 6.312, 2.81], [4.58, 2.975, 4.437], [2.967, 1.483, 10.545], [6.291, 8.779, 1.202], [0.74, 2.655, 1.46], [10.839, 2.259, 4.791], [10.225, 6.506, 4.289], [1.927, 4.972, 5.794], [8.196, 0.513, 1.2], [3.514, 3.008, 7.67], [9.702, 8.636, 0.951], [8.494, 7.955, 6.066], [4.741, 8.317, 3.82]]}}, "structure_relaxed_by_dft": {"cubic_cell_side_angstrom": 10.918, "positions_angstrom": {"O": [[7.483, 3.733, 10.302], [10.581, 5.375, 8.663], [7.968, 7.873, 1.402], [6.717, 10.305, 8.11], [3.97, 5.8, 1.54], [0.757, 3.567, 5.676], [9.368, 5.723, 2.834], [5.44, 9.548, 4.935], [9.164, 5.85, 5.723], [0.048, 2.908, 3.056], [2.496, 9.271, 5.554], [7.833, 6.034, 8.989], [4.371, 8.254, 7.546], [6.766, 7.912, 6.656], [1.381, 0.299, 9.562], [7.029, 5.401, 4.285], [10.258, 7.057, 10.705], [1.825, 1.573, 7.415], [8.064, 10.331, 2.74], [0.652, 9.209, 0.32], [9.724, 1.813, 1.019], [10.367, 2.528, 9.017], [1.549, 1.188, 4.638], [1.756, 2.893, 10.418], [9.626, 10.626, 8.52], [10.797, 8.238, 4.969], [4.159, 10.907, 6.894], [4.19, 1.236, 3.622], [3.796, 1.752, 8.985], [7.874, 3.677, 7.558], [1.934, 4.027, 7.983], [5.105, 4.484, 10.575], [2.982, 7.561, 3.128], [1.049, 5.718, 4.261], [1.092, 6.524, 1.911], [1.989, 4.033, 1.806], [0.767, 10.392, 6.812], [10.201, 0.401, 4.038], [8.459, 8.488, 9.736], [4.902, 9.755, 2.218], [6.953, 4.996, 1.625], [4.592, 6.986, 5.068], [2.821, 8.008, 0.321], [6.432, 5.412, 6.821], [5.248, 3.375, 8.06], [4.984, 3.608, 2.741], [3.162, 4.438, 4.338], [10.585, 4.069, 0.166], [3.718, 4.961, 6.708], [10.52, 8.702, 2.448], [9.3, 10.274, 0.317], [2.321, 9.968, 2.644], [2.389, 5.748, 10.059], [1.643, 8.557, 8.45], [7.086, 2.035, 1.537], [1.586, 6.615, 6.569], [9.006, 3.173, 4.809], [1.928, 1.294, 1.486], [3.588, 2.279, 5.93], [10.089, 1.549, 6.452], [6.831, 10.283, 0.293], [8.628, 9.663, 5.657], [4.381, 1.808, 0.856], [6.161, 3.078, 5.203], [3.431, 10.533, 10.906], [5.419, 7.727, 0.035], [8.098, 1.257, 10.06], [5.981, 7.571, 2.826], [8.507, 7.706, 4.11], [5.065, 6.08, 8.845], [9.888, 7.883, 7.411]], "Ta": [[1.606, 8.342, 1.894], [1.102, 8.414, 6.505], [1.079, 4.495, 9.588], [2.489, 5.483, 2.802], [5.464, 9.593, 6.828], [3.64, 0.357, 2.07], [4.152, 6.29, 10.671], [8.038, 10.334, 9.468], [9.446, 6.882, 8.996], [9.457, 9.687, 3.928], [0.013, 0.985, 7.939], [7.725, 4.162, 5.669], [6.521, 4.534, 8.739], [2.411, 0.381, 6.008], [2.019, 9.489, 10.022], [9.179, 2.849, 10.448], [5.923, 3.499, 1.169], [4.883, 6.45, 6.85]], "Ti": [[7.552, 6.263, 2.843], [4.56, 2.941, 4.411], [2.949, 1.463, 10.458], [6.236, 8.753, 1.245], [0.723, 2.705, 1.458], [10.714, 2.234, 4.743], [10.161, 6.382, 4.256], [1.908, 4.885, 5.824], [8.136, 0.53, 1.29], [3.505, 2.961, 7.619], [9.552, 8.482, 0.713], [8.438, 7.876, 6.024], [4.647, 8.309, 3.801]]}}, "run_times": ["melt and quench on the learned potential PET-MAD-S 1.6 (with VASP's single points, to correct its pressure), 6 runs (98 to 102 atoms): 7,390 to 12,454 s each on 4 vCPUs (AMD EPYC).", "r²SCAN+rVV10 relaxation in VASP, 6 runs (98 to 102 atoms): 874 to 1,801 s each on 16 vCPUs (AMD EPYC).", "r²SCAN response to a field in VASP, 4 runs (98 to 102 atoms): 1,545 to 3,071 s each on 16 vCPUs (AMD EPYC).", "r²SCAN+rVV10 force constants in VASP, 4 runs (98 to 102 atoms): 515 to 866 s each on 16 vCPUs (AMD EPYC).", "r²SCAN+rVV10 elastic constants in VASP, 6 runs (98 to 102 atoms): 950 to 1,437 s each on 16 vCPUs (AMD EPYC).", "HSE06 levels in VASP, 4 runs (98 to 102 atoms): 228 to 452 s each on 16 vCPUs (AMD EPYC, Intel Xeon).", "r²SCAN optical spectrum in VASP, 4 runs (98 to 102 atoms): 509 to 1,140 s each on 16 vCPUs (AMD EPYC, Intel Xeon).", "r²SCAN response to a field in VASP (again, by damped steps, as the Born charges had missed their sum rule) (98 atoms): 3,509 s on 16 vCPUs (AMD EPYC)."]}